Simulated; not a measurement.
{"formula": "Y2ScN3", "space_group": "P-3m1", "property": "point defect", "of": {"defect": "Zr on Y's site"}, "method": {"name": "r²SCAN supercell at one k-point, searched from several starting structures in PBEsol, corrected for its size, and set against HSE06's band edges", "program": "VASP 6.6.1, with our DFT code for the band edges and the permittivity, and pydefect 0.10.1 for the correction", "known_error": "Twenty donors' levels were 0.15 eV from measured ones on average, but the seven deeper than 0.1 eV were 0.4 off and the worst 1.4; formation energies were 0.5 eV off for Schottky and Frenkel pairs, nearly all in halides, and a like calculation of neutral oxygen vacancies was 0.8 eV off."}, "notes": ["Charges from +1 to −1 were calculated, in a supercell of 54 atoms whose images lie 10.1 Å apart. There, at one mean-value k-point, away from Γ, VASP relaxed ten defect structures with PBEsol, and then, with r²SCAN, the best at each charge that the defect held. A relaxation stops, often at its first step in the second functional, once it is predicted to gain under 4 meV more in the first or 8 meV in the second, and that gain is counted. One that runs out of steps may have up to 50 meV left. The size correction (after Kumagai and Oba) uses a static permittivity of 67 to 70 by axis.", "Only the nearest neighbours are listed, so longer bonds may be left out."], "caution": "Some of these results are doubtful; see the notes after them.", "values": {"host_band_gap_eV": 0.99, "stable_charges": [1, 0], "further_charges_may_be_stable": true, "transition_levels": [{"charges": "+1/0", "above_valence_band_eV": 0.99, "below_conduction_band_eV": 0.0, "kind": "shallow donor"}], "formation_energy_with_fermi_level_at_valence_band_top_eV": {"+1": -1.34, "0": -0.35}, "formation_energy_with_fermi_level_in_mid_gap_eV": -0.84, "growth_for_these_energies": {"favours_the_defect": "most", "chemical_potentials_from_elements_at_0_K_eV": {"Zr": -0.43, "Y": 0.0}, "in_equilibrium_with": ["the phases into which the crystal would decompose, in its place", "solid ScN from the Materials Project", "solid YN from the Materials Project", "solid Sc₅ZrN₆ from Alexandria"]}}, "structure": {"cell": {"a": 3.373, "c": 8.256}, "sites": [["Y", "2d", "1/3", "2/3", 0.3266], ["Sc", "1a", 0, 0, 0], ["N", "1b", 0, 0, 0.5], ["N", "2d", "1/3", "2/3", 0.8458]], "relaxed_in": "r²SCAN", "starting_structure": "a calculated one from the Open Quantum Materials Database"}, "ground_state": {"method": "r²SCAN", "program": "our DFT code", "energy_above_hull_meV_per_atom": 51, "magnetic_order": "none"}, "notes_on_the_results": {"notes": ["Its formation energy is below zero at every Fermi level, so either the crystal takes up this defect in bulk, or a competing phase that would limit it isn't listed.", "Aligned by the mean electrostatic potential, HSE06's valence-band top lies 0.45 eV below r²SCAN's, and its conduction-band bottom 0.07 eV above r²SCAN's, whose gap is 0.46 eV with the supercell's settings. Unless it is said below, a deep level stays put while those edges move, so its depth changes by that edge's shift.", "The level (+1/0) is shallow: no deeper state of its electron was found by a search that began in PBEsol, and a hydrogen-like model with a calculated band mass of 0.24 free-electron masses binds it by under 0.01 eV.", "At a charge of +1, it has 6 N at 2.30 Å, where Y had 6 N at 2.41 Å.", "These energies put the crystal 51 meV per atom above its competing phases of other formulas, so it is taken as level with them, which narrows the chemical potentials' range or fixes them.", "Where Zr has a partly filled d or f shell, its levels are less sure, since r²SCAN misplaces such a shell. At a charge of −1 the extra electrons spread widely from each of the search's usual starting structures that settled in PBEsol, whose conduction band lies too low. So four distorted starting structures were relaxed again at a k-point where that band lies 0.19 eV higher. None gave a settled structure with those electrons localised in the gap. A DX centre isn't ruled out.", "N₂ is taken as no richer than at 1000 K and 1 bar, and all else is at 0 K. No growth is in equilibrium with so unstable a crystal. Its own atoms' chemical potentials are on average 0.05 eV higher than those that are used, and one element's may be many times that, which would shift the formation energies, but not the levels.", "The remaining notes are on the crystal's structure and ground state.", "In r²SCAN, a gap as narrow as this crystal's is often half the real one, or less."]}, "run_times": {"this_property": ["Our DFT code, r²SCAN single point (6 atoms, 144 k-points): 4 s on 4 vCPUs (Intel Xeon 6975P-C).", "Our DFT code, HSE06 single point with band energies (6 atoms, 243 k-points, bands at 1 k-point): 21 s on 16 vCPUs (AMD EPYC).", "Our DFT code, r²SCAN single point with band energies (6 atoms, 243 k-points, bands at 4 k-points): 7 s on 4 vCPUs (Intel Xeon Platinum 8488C).", "Our DFT code, r²SCAN DFPT Γ-point phonons, permittivity and Born charges with their ground state (6 atoms, 243 k-points, 1,125-point k-mesh for the density and further k-points of its own for the field's response): 87 s on 4 vCPUs (AMD EPYC 9R45).", "pydefect, finite-size charge corrections, 9 runs: 1 to 3 s each on 4 vCPUs (AMD EPYC), summing to 16 s.", "Its runs, timed or not, include those on the perfect crystal, and any on an element, but not those behind its hull of competing phases."]}}